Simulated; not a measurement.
{"formula": "Zr4IrC2", "space_group": "Cmcm", "property": "Mössbauer parameters", "of": {"nucleus": "193Ir"}, "method": {"name": "r²SCAN", "program": "dft", "known_error": "These runs use's own PAW data, which differ from the ground state's."}, "notes": ["Spin–orbit coupling is left out, which can move the gradients at and beside Ir. In our tests it moved some heavy elements' by next to nothing, and Bi's in Bi₂Se₃ by over half."], "structure": {"cell": {"a": 3.375, "b": 11.258, "c": 12.02}, "sites": [["Zr", "4a", 0, 0, 0], ["Zr", "4c", 0, 0.4316, 0.25], ["Zr", "8f", 0, 0.2697, 0.6081], ["Ir", "4c", 0, 0.1101, 0.25], ["C", "8f", 0, 0.3656, 0.0596]], "relaxed_in": "r²SCAN", "starting_structure": "a calculated one from the Alexandria database"}, "values": {"sites": {"Ir": {"isomer_shift_mm_per_s": 2.64, "quadrupole_splitting_mm_per_s": -5.86, "Vzz_1e21_V_per_m2": -35.4, "asymmetry": 0.68, "Vzz_axis": "along c"}}}, "ground_state": {"method": "r²SCAN", "program": "dft", "energy_above_hull_meV_per_atom": 50, "magnetic_order": "none"}, "notes_on_the_results": {"notes": ["The parameters are for atoms at rest. Velocities are for the γ ray of 73 keV. The splitting has the sign of eQVzz, for the ground level's tabulated quadrupole moment Q of +751 mb (Stone, IAEA, INDC(NDS)-0833, 2021).", "By Löwdin's projections in the DFT code, Ir's d orbitals hold 7.98 electrons, and dxy + dx²−y² − (dxz + dyz)/2 − dz² is −0.02, with z along the axis of Vzz. These counts move charge from anions to cations, so they compare only between sites with like neighbours, and to about 0.03 electron. A positive imbalance makes Vzz more positive, but uneven p orbitals, which aren't counted, often outweigh it.", "The isomer shift is against Ir metal, from the density at the nucleus by a straight line that is fitted to the measured shifts of 7 sites. So few sites make the known error itself unsure, and five of them are complex ions, which we calculated in salts of our own choice."]}, "run_times": {"this_property": ["r²SCAN single point with electric field gradients (14 atoms, 900 k-points): 2.3 min on 4 vCPUs (Intel Xeon).", "r²SCAN single point with electric field gradients on a coarser k-mesh as a check (14 atoms, 450 k-points): 33 s on 4 vCPUs (Intel Xeon).", "r²SCAN single point (14 atoms, 450 k-points): 14 s on 16 vCPUs (AMD EPYC).", "Together these used 15 vCPU-minutes."]}}